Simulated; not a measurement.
{"formula": "C22H20Br2N4O6S2", "space_group": "P-1", "property": "spin–orbit splittings at the band edges", "method": {"name": "r²SCAN with spin–orbit coupling", "program": "dft", "known_error": "In our tests on 11 semiconductors with no atom heavier than tellurium, r²SCAN's split-off energies were typically 5% under the measured ones (in Carrier and Wei, arXiv:cond-mat/0403409), while its gaps are usually too narrow, and its spin splittings have had only one test against measurement (Sakano et al., arXiv:1205.3005)."}, "notes": ["The bands, and so the gap, were made self-consistent with spin–orbit coupling, with no atom moved.", "The crystal has an inversion, which with time reversal keeps every level twofold, so no band's spins are split.", "Coordinates of k are in the reciprocal axes of the conventional cell.", "The remaining notes are on the crystal's structure and ground state.", "In a crystal of molecules, the gap in r²SCAN+rVV10 was typically 35 to 45% narrower than by G₀W₀ in our tests."], "values": {"r²SCAN_gap_without_the_coupling_eV": 2.57, "r²SCAN_gap_with_the_coupling_eV": 2.57, "valence_top_at": "Γ", "conduction_bottom_at": "zone-boundary point k = (0.5, 0, −0.5)", "valence_spin_splitting_meV": 0, "valence_spin_splitting_coefficient_α_eV_Å": 0, "conduction_spin_splitting_meV": 0, "conduction_spin_splitting_coefficient_α_eV_Å": 0}, "structure": {"cell": {"a": 7.79, "b": 8.273, "c": 10.315, "alpha": 98.63, "beta": 97.07, "gamma": 113.65}, "sites": [["C", "2i", 0.043, 0.4978, 0.441], ["C", "2i", 0.077, 0.6321, 0.3665], ["C", "2i", 0.0948, 0.3589, 0.3957], ["C", "2i", 0.154, 0.6244, 0.2544], ["C", "2i", 0.1701, 0.3543, 0.2823], ["C", "2i", 0.2893, 0.8723, 0.856], ["C", "2i", 0.322, 0.9771, 0.7594], ["C", "2i", 0.3337, 0.725, 0.8462], ["C", "2i", 0.4108, 0.9379, 0.6575], ["C", "2i", 0.4164, 0.6845, 0.7414], ["C", "2i", 0.4595, 0.7933, 0.6487], ["H", "2i", 0.0422, 0.7451, 0.3928], ["H", "2i", 0.0776, 0.2501, 0.4467], ["H", "2i", 0.18, 0.7225, 0.1923], ["H", "2i", 0.2058, 0.2469, 0.2407], ["H", "2i", 0.2888, 0.3004, 0.9634], ["H", "2i", 0.3007, 0.6408, 0.9191], ["H", "2i", 0.4358, 0.0212, 0.5841], ["H", "2i", 0.4446, 0.5658, 0.7324], ["H", "2i", 0.4901, 0.382, 0.8887], ["H", "2i", 0.4738, 0.2367, 0.4323], ["O", "2i", 0.0377, 0.0695, 0.7501], ["O", "2i", 0.2678, 0.478, 0.1036], ["O", "2i", 0.3031, 0.2194, 0.636], ["N", "2i", 0.1993, 0.4858, 0.2121], ["N", "2i", 0.3444, 0.3098, 0.879], ["S", "2i", 0.2399, 0.1485, 0.7499], ["Br", "2i", 0.1774, 0.9201, 0.0015]], "relaxed_in": "r²SCAN+rVV10", "starting_structure": "a measured one from the Crystallography Open Database"}, "ground_state": {"method": "r²SCAN+rVV10", "program": "dft", "energy_above_hull_meV_per_atom": 344, "magnetic_order": "none"}, "notes_on_the_results": {"notes": ["Without the coupling, neither edge is a threefold level that lies clear of the other bands, so no split-off energy is given.", "The remaining notes are on the crystal's structure and ground state.", "Its volume ends 6% smaller than in the measured structure from which it began. The calculation leaves out thermal and zero-point expansion."]}, "run_times": {"this_property": ["r²SCAN single point, 2 runs (56 atoms): 11 s (18 k-points) and 25 s (75 k-points) on 16 vCPUs (Intel Xeon).", "r²SCAN single point with band energies, 2 runs (56 atoms, 18 k-points): 29 s (bands at 30 k-points) and 31 s (bands at 77 k-points) on 16 vCPUs (Intel Xeon).", "r²SCAN+SOC single point with band energies (56 atoms, 18 k-points, with a search for the band edges over many further k-points): 39 s on 16 vCPUs (Intel Xeon).", "Together these used 36 vCPU-minutes."]}}